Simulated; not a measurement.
{"subject": "A step of wet etching: the Ge–Ge bond of Ge(GeH₃)₂(OH)–GeH₃, attacked in water by HF₂⁻, with 3 further water molecules", "context": "The cluster is a free molecule that stands for one site of germanium, with no lattice to hold it. The etchant is met in buffered and dilute HF. Clusters and etchants are crossed systematically, so this needn't be a workable etch, and one step's rate isn't a film's etch rate.", "cluster_smiles": "[OH][Ge:1]([GeH3])([GeH3])[GeH3:2]", "etchant_smiles": "[F-:3].F", "numbered_atoms": "1 is the centre, 2 leaves it, and 3 or an atom like it attacks. Protons on N, O, S and halogens are free to move, so the names are of the starting forms.", "total_charge": -1, "method": {"search": "A learned potential (OrbMol-v2), with a correction for the solvent that we fitted to DFT, searched at random for the complexes, intermediates and saddles, with protons passing directly or by way of the other molecules. It kept only paths on which the named etchant breaks the named bond, though a water may bind the centre too, and which leave the cluster's other bonds whole. So an attack by another of the molecules, on another bond or on a capping group may be faster. Most of that search ran on a quicker network that we taught to copy the potential, which then refined the lowest. All structures are closed shells, so no path by way of radicals, or of the solid's own electrons and holes, was searched.", "structures_and_vibrations": "B3LYP-D4 in PySCF, in a C-PCM continuum of water with SMD's radii (but at least 2 Å for metals), then converged the lowest candidates, followed each saddle downhill to both its ends by relaxations in short steps, and gave the vibrations, by differences of its forces. Its basis is def2-SVP on H to F, and def2-TZVP on heavier atoms without the main groups' f functions, with diffuse functions on N, chalcogens and halogens. Every structure, vibration and energy here is from DFT or beyond. ", "energies": "Final energies are single points by PySCF, in the def2-TZVPD basis with density fitting, in SMD's continuum of water at 25 °C, with SMD18's radii for Br and I and at least 2 Å for each metal. Elements past Kr have def2's scalar-relativistic core potentials, and there is no other relativity, no spin–orbit coupling and no counterpoise correction. The second continuum is C-PCM, with 1.2 times the van der Waals radii (1.32 Å for H, and at least 2.4 Å for metals) and no surface tensions. The values in a vacuum are on the same structures. There most ions with two or more negative charges don't bind their last electrons, which only the basis holds in. CCSD(T) is a composite estimate of its basis limit in a vacuum, with ωB97M-V's solvation energy added: Hartree–Fock in quadruple zeta, MP2's correlation extrapolated from triple and quadruple zeta (both by PySCF), and Psi4's DLPNO-CCSD(T) less its local MP2 in triple zeta, with its normal cut-offs, but for a tight one on pairs and looser ones on triples. The bases are jun-cc-pV(n+d)Z for H, B to F and Al to Cl, cc-pwCVnZ for the d block, and aug-cc-pwCVnZ less its highest diffuse shell for the heavier p block, with core potentials from Cu on. The d block's outer cores and the heavier p block's d shells are correlated, and other cores are frozen. On 14 small reactions of ours, the local approximation was 0.014 eV (0.6% of their mean size) from canonical CCSD(T) on average, and at most 0.04 eV (3%), and bound every complex a little too weakly.", "charges_and_bond_orders": "Charges, Wiberg's bond orders (both in intrinsic atomic orbitals) and frontier levels are ωB97M-V's in SMD. Atoms are numbered by their lines in that point's own structure, and angles are in degrees.", "free_energies": "A free energy adds to each method's energy the zero-point and thermal terms of a rigid rotor and harmonic oscillator, with Grimme's free-rotor entropy for soft modes, at 1 mol/L. Each state is the lowest arrangement that was found for it, with no symmetry number or entropy of conformers, so values are for one bond. Changes of conformer and of hydrogen bonds, the moves of protons away from an intermediate's centre or within the reactants' and products' complexes, and a metal's uptake of water are all taken to be fast.", "barriers_and_rates": "The barrier is the largest rise in free energy along the path, from the separate reactants, their complex, or any intermediate that is reached before that rise's top. B3LYP-D4, with estimated thermal terms, judges which minima off the path are so reached. But where such a minimum seemed deep enough to raise the barrier, and its way in lay within about 30 kJ/mol of that top, ωB97M-V at 25 °C settles it for all methods. Every method's barrier is along the path that is lowest by ωB97M-V, which needn't be its own lowest. Rates are Eyring's, with no tunnelling or recrossing. The continuum is that of pure water at 25 °C at every temperature, which is a rough stand-in for a hot or concentrated bath, and its own entropy is counted in the energy. Bringing molecules together costs a gas's entropy here, so a barrier from the separate reactants probably grows too fast with temperature, by roughly 15 kJ/mol in 100 K, and these rates give no reliable activation energy."}, "known_errors": "These calculations missed their check against measurements, in every method. On 31 measured rates of molecules in water, ωB97M-V's barriers are 13 kJ/mol (17%) off on average, which is over a hundredfold in rate. It orders 49 of 53 clearly different pairs of molecules' rates rightly, but its differences are about as far off as the measured ones are large. Against 19 etch rates of Si, Ge and their compounds, each taken as one site's barrier, it's 27 kJ/mol (30%) off, and orders only 16 of 21 clear pairs rightly, so it doesn't predict selectivities. Its 22 activation energies are 30 kJ/mol (51%) too low on average. No molecule tested an oxidation, fluoride's attack on Si, or any bond of Si or Ge but Si–O, and nothing tested HfO₂, ZrO₂, a low-k film or any III–V compound but AlN. For bonds of Ge, ωB97M-V rightly makes SiGe slower than Si in TMAH, but with a barrier 40 kJ/mol (46%) too high. That of Ge in H₂O₂ is 57 (83%) too high, which wrongly makes it slower than Si there, though it really etches far faster. In our own tests, three new searches in place of the one, with an earlier and less thorough way of following them up, moved 102 barriers by 4 kJ/mol (6%) on average, 13 of them by over 10, and by at most 26. Converging and vibrating the structures again in a triple-zeta basis on every atom moved 21 smaller cases' barriers by 1.2 kJ/mol (1.4%) on average, and by at most 4. The forces leave out the grid's response. Adding it, on a finer grid, moved 34 structures' free energies by 0.3 kJ/mol on average (0.4% of a typical barrier), and by at most 3.", "separate_reactants": {"about": "The zero of every level is the cluster alone at 1 mol/L, and the etchant together with its waters at 1 mol/L, each in the continuum. The etchant's waters are arranged as in a further search, for forms with fewer hydrogen bonds, whose softer vibrations lower the free energy. ", "cluster": {"centre": "Ge2", "centre's_charge": 0.46, "centre's_neighbours": [{"atoms": "Ge2–Ge5", "group": "GeH₃, which leaves", "length_ang": 2.448, "bond_order": 0.95, "charge": 0.26}, {"atoms": "Ge2–O1", "group": "OH", "length_ang": 1.853, "bond_order": 0.73, "charge": -0.89, "hydrogen_bonds_accepted": 0, "angle_from_the_leaving_atom": 108}, {"atoms": "Ge2–Ge3", "group": "GeH₃", "length_ang": 2.44, "bond_order": 0.97, "charge": 0.28, "angle_from_the_leaving_atom": 113}, {"atoms": "Ge2–Ge4", "group": "GeH₃", "length_ang": 2.448, "bond_order": 0.95, "charge": 0.26, "angle_from_the_leaving_atom": 112}], "highest_filled_eV": -8.948, "lowest_empty_eV": 0.971}, "etchant_with_its_waters": {"molecules": "HF₂⁻ + 3 H₂O", "highest_filled_eV": -11.33, "imaginary_modes_counted_as_real_per_cm": ["52i"]}}, "mechanism": "direct: no adduct of the new group was found to lie on the path", "lowest_path_found": [{"point": "the reactants' complex", "molecules": "Ge₄H₁₀O + HF₂⁻ + 3 H₂O", "free_energy_at_25_C_kJ_per_mol": {"ωB97M-V": 29.9, "PBE0-D3(BJ)": 25.8, "r²SCAN-D4": 21.7, "LC-ωPBE-D3(BJ)": 32.3, "ωB97M-V in C-PCM": 29.4}, "energy_without_thermal_terms_by_ωB97M-V_kJ_per_mol": -41.6, "centre": "Ge2", "centre's_charge": 0.44, "centre's_neighbours": [{"atoms": "Ge2–Ge5", "group": "GeH₃, which leaves", "length_ang": 2.438, "bond_order": 0.97, "charge": 0.28}, {"atoms": "Ge2–O1", "group": "OH", "length_ang": 1.85, "bond_order": 0.72, "charge": -0.83, "hydrogen_bonds_accepted": 2, "angle_from_the_leaving_atom": 103}, {"atoms": "Ge2–Ge3", "group": "GeH₃", "length_ang": 2.446, "bond_order": 0.96, "charge": 0.26, "angle_from_the_leaving_atom": 113}, {"atoms": "Ge2–Ge4", "group": "GeH₃", "length_ang": 2.445, "bond_order": 0.95, "charge": 0.27, "angle_from_the_leaving_atom": 114}]}, {"point": "saddle 1", "what": "Between the two ends of its descents, Ge2–F6 forms and Ge2–Ge5 breaks.", "unstable_mode_per_cm": "92i", "that_mode_mostly_changes": ["Ge2–Ge5"], "free_energy_at_25_C_kJ_per_mol": {"ωB97M-V": 128.8, "PBE0-D3(BJ)": 129.7, "r²SCAN-D4": 122.6, "LC-ωPBE-D3(BJ)": 149.7, "ωB97M-V in C-PCM": 121.2}, "energy_without_thermal_terms_by_ωB97M-V_kJ_per_mol": 53.3, "centre": "Ge2", "centre's_charge": 0.9, "centre's_neighbours": [{"atoms": "Ge2–Ge5", "group": "GeH₃, which leaves", "length_ang": 3.435, "bond_order": 0.15, "charge": -0.37}, {"atoms": "Ge2–O1", "group": "OH", "length_ang": 1.823, "bond_order": 0.76, "charge": -0.84, "hydrogen_bonds_accepted": 1, "angle_from_the_leaving_atom": 91}, {"atoms": "Ge2–Ge3", "group": "GeH₃", "length_ang": 2.44, "bond_order": 0.95, "charge": 0.28, "angle_from_the_leaving_atom": 77}, {"atoms": "Ge2–Ge4", "group": "GeH₃", "length_ang": 2.449, "bond_order": 0.94, "charge": 0.26, "angle_from_the_leaving_atom": 76}, {"atoms": "Ge2–F6", "group": "F", "length_ang": 1.86, "bond_order": 0.51, "charge": -0.64, "hydrogen_bonds_accepted": 0, "angle_from_the_leaving_atom": 173}]}, {"point": "intermediate 1", "what": "an intermediate with the bond broken and a new group on the centre", "molecules": "Ge₃H₇OF + GeH₃⁻ + HF + 3 H₂O", "free_energy_at_25_C_kJ_per_mol": {"ωB97M-V": 123.4, "PBE0-D3(BJ)": 126.1, "r²SCAN-D4": 117.1, "LC-ωPBE-D3(BJ)": 144.4, "ωB97M-V in C-PCM": 118.3}, "energy_without_thermal_terms_by_ωB97M-V_kJ_per_mol": 49.5, "centre": "Ge2", "centre's_charge": 0.94, "centre's_neighbours": [{"atoms": "Ge2–Ge5", "group": "GeH₃, which leaves", "length_ang": 3.955, "bond_order": 0, "charge": -0.38}, {"atoms": "Ge2–O1", "group": "OH", "length_ang": 1.817, "bond_order": 0.77, "charge": -0.85, "hydrogen_bonds_accepted": 1, "angle_from_the_leaving_atom": 88}, {"atoms": "Ge2–Ge3", "group": "GeH₃", "length_ang": 2.449, "bond_order": 0.94, "charge": 0.28, "angle_from_the_leaving_atom": 74}, {"atoms": "Ge2–Ge4", "group": "GeH₃", "length_ang": 2.451, "bond_order": 0.93, "charge": 0.26, "angle_from_the_leaving_atom": 75}, {"atoms": "Ge2–F6", "group": "F", "length_ang": 1.832, "bond_order": 0.56, "charge": -0.62, "hydrogen_bonds_accepted": 0, "angle_from_the_leaving_atom": 172}]}, {"point": "saddle 2", "what": "Between the two ends of its descents, H11 moves from O1 to Ge5, H22 moves from O9 to O1 and H25 moves from F7 to O9.", "unstable_mode_per_cm": "1386i", "that_mode_mostly_changes": ["O1–H11", "Ge5–H11"], "free_energy_at_25_C_kJ_per_mol": {"ωB97M-V": 145.1, "PBE0-D3(BJ)": 139.7, "r²SCAN-D4": 120.7, "LC-ωPBE-D3(BJ)": 157.1, "ωB97M-V in C-PCM": 138.2}, "energy_without_thermal_terms_by_ωB97M-V_kJ_per_mol": 88.5, "centre": "Ge2", "centre's_charge": 0.93, "centre's_neighbours": [{"atoms": "Ge2–Ge5", "group": "GeH₄, which leaves", "length_ang": 4.142, "bond_order": 0, "charge": -0.08}, {"atoms": "Ge2–O1", "group": "O", "length_ang": 1.776, "bond_order": 0.88, "charge": -0.89, "hydrogen_bonds_accepted": 3, "angle_from_the_leaving_atom": 43}, {"atoms": "Ge2–Ge3", "group": "GeH₃", "length_ang": 2.45, "bond_order": 0.93, "charge": 0.26, "angle_from_the_leaving_atom": 71}, {"atoms": "Ge2–Ge4", "group": "GeH₃", "length_ang": 2.448, "bond_order": 0.94, "charge": 0.26, "angle_from_the_leaving_atom": 149}, {"atoms": "Ge2–F6", "group": "F", "length_ang": 1.857, "bond_order": 0.52, "charge": -0.59, "hydrogen_bonds_accepted": 1, "angle_from_the_leaving_atom": 100}], "other_changing_bonds": [{"atoms": "O1–H11", "length_ang": 1.293, "bond_order": 0.34}, {"atoms": "Ge5–H11", "length_ang": 1.8, "bond_order": 0.6}, {"atoms": "F7–H25", "length_ang": 1.058, "bond_order": 0.49}, {"atoms": "O9–H25", "length_ang": 1.322, "bond_order": 0.33}]}, {"point": "the products' complex", "molecules": "Ge₃H₇OF + GeH₄ + F⁻ + 3 H₂O", "free_energy_at_25_C_kJ_per_mol": {"ωB97M-V": 20.5, "PBE0-D3(BJ)": 39.2, "r²SCAN-D4": 22.8, "LC-ωPBE-D3(BJ)": 28.8, "ωB97M-V in C-PCM": 35.0}, "energy_without_thermal_terms_by_ωB97M-V_kJ_per_mol": -44.6, "centre": "Ge2", "centre's_charge": 0.95, "centre's_neighbours": [{"atoms": "Ge2–Ge5", "group": "GeH₄, which leaves", "length_ang": 4.08, "bond_order": 0, "charge": 0.39}, {"atoms": "Ge2–O1", "group": "OH", "length_ang": 1.793, "bond_order": 0.82, "charge": -0.88, "hydrogen_bonds_accepted": 0}, {"atoms": "Ge2–Ge3", "group": "GeH₃", "length_ang": 2.445, "bond_order": 0.94, "charge": 0.28}, {"atoms": "Ge2–Ge4", "group": "GeH₃", "length_ang": 2.451, "bond_order": 0.93, "charge": 0.26}, {"atoms": "Ge2–F6", "group": "F", "length_ang": 1.843, "bond_order": 0.55, "charge": -0.6, "hydrogen_bonds_accepted": 1}], "imaginary_modes_counted_as_real_per_cm": ["10i"]}], "barrier": {"at_25_C_kJ_per_mol": {"ωB97M-V": 145.1, "PBE0-D3(BJ)": 139.7, "r²SCAN-D4": 122.6, "LC-ωPBE-D3(BJ)": 157.1, "ωB97M-V in C-PCM": 138.2}, "range_over_the_methods_kJ_per_mol": 34.5, "that_range_as_percent_of_ωB97M-V's_barrier": 24, "by_ωB97M-V_it_runs": "from the separate reactants to saddle 2", "its_parts_by_ωB97M-V_kJ_per_mol": {"energy_in_a_vacuum": 26.9, "the_continuum": 61.6, "zero_point_energy": -6.6, "thermal_enthalpy": -5.1, "minus_T_times_entropy": 68.4}, "the_same_rise_by_the_structures'_B3LYP-D4_kJ_per_mol": 143.0}, "rates": [{"celsius": 25, "barrier_by_ωB97M-V_kJ_per_mol": 145.1, "log10_of_the_rate_per_second_with_1_mol_per_L_of_etchant": {"ωB97M-V": -12.6, "PBE0-D3(BJ)": -11.7, "r²SCAN-D4": -8.7, "LC-ωPBE-D3(BJ)": -14.7, "ωB97M-V in C-PCM": -11.4}, "log10_of_the_dilute_rate_constant_from_the_separate_reactants_by_ωB97M-V_L_per_mol_s": -12.6}, {"celsius": 80, "barrier_by_ωB97M-V_kJ_per_mol": 157.3, "log10_of_the_rate_per_second_with_1_mol_per_L_of_etchant": {"ωB97M-V": -10.4, "PBE0-D3(BJ)": -9.6, "r²SCAN-D4": -7.2, "LC-ωPBE-D3(BJ)": -12.2, "ωB97M-V in C-PCM": -9.4}}], "other_minima": [{"point": "intermediate 2", "what": "an adduct", "molecules": "Ge₄H₁₁OF + F⁻ + 3 H₂O", "free_energy_at_25_C_kJ_per_mol": {"ωB97M-V": 37.9, "PBE0-D3(BJ)": 46.0, "r²SCAN-D4": 39.8, "LC-ωPBE-D3(BJ)": 42.8}, "energy_without_thermal_terms_by_ωB97M-V_kJ_per_mol": -30.4, "centre": "Ge2", "centre's_charge": 0.44, "centre's_neighbours": [{"atoms": "Ge2–Ge5", "group": "GeH₃, which leaves", "length_ang": 2.44, "bond_order": 0.97, "charge": 0.29}, {"atoms": "Ge2–O1", "group": "OH₂", "length_ang": 2.281, "bond_order": 0.28, "charge": -0.76, "hydrogen_bonds_accepted": 0, "angle_from_the_leaving_atom": 91}, {"atoms": "Ge2–Ge3", "group": "GeH₃", "length_ang": 2.441, "bond_order": 0.97, "charge": 0.29, "angle_from_the_leaving_atom": 123}, {"atoms": "Ge2–Ge4", "group": "GeH₃", "length_ang": 2.44, "bond_order": 0.97, "charge": 0.29, "angle_from_the_leaving_atom": 119}, {"atoms": "Ge2–F6", "group": "F", "length_ang": 2.02, "bond_order": 0.35, "charge": -0.62, "hydrogen_bonds_accepted": 2, "angle_from_the_leaving_atom": 91}], "imaginary_modes_counted_as_real_per_cm": ["20i"]}], "net_reaction": {"about": "That bond's reaction with the neutral reagent, between separate molecules in the continuum with no explicit water, each at 1 mol/L but for water, which is pure. Against eight measured equilibria, ωB97M-V's net reactions are 28 kJ/mol (109%) too favourable for the four in which HF replaces a borate's OH, and 6 (47%) off on average for the rest. Against the NBS tables (Wagman et al., J. Phys. Chem. Ref. Data 11, Suppl. 2, 1982), ωB97M-V in SMD hydrates a lone HF 14 kJ/mol (43%) too weakly, and a water 4 kJ/mol (16%) too strongly, which by itself makes the side with HF too high.", "smiles": "F + [OH][Ge]([GeH3])([GeH3])[GeH3] >> [GeH4] + [OH][Ge]([F])([GeH3])[GeH3]", "free_energy_at_25_C_kJ_per_mol": {"ωB97M-V": -46.5, "PBE0-D3(BJ)": -30.5, "r²SCAN-D4": -45.5, "LC-ωPBE-D3(BJ)": -39.6, "CCSD(T)": -34.5, "ωB97M-V in C-PCM": -42.4}, "energy_without_thermal_terms_by_ωB97M-V_kJ_per_mol": -36.5}, "other_saddles_or_held_points": {"about": "These are the structures' own B3LYP-D4 energies, with no thermal terms, above the reactants' complex. None is on the paths above.", "list": [{"between": ["the reactants' complex", "intermediate 2"], "is_a_saddle": false, "energy_kJ_per_mol": 43.0, "changing_bonds_ang": ["Ge–F 3.37"]}, {"between": ["intermediate 2", "intermediate 1"], "is_a_saddle": false, "energy_kJ_per_mol": 133.1, "changing_bonds_ang": ["Ge–Ge 4.00"]}, {"between": ["the reactants' complex", "the products' complex"], "is_a_saddle": true, "energy_kJ_per_mol": 166.1, "changing_bonds_ang": ["Ge–Ge 3.75", "Ge–F 1.82", "Ge–H 3.87", "F–H 0.94"]}]}, "starts_in_the_search": 9511, "series": ["Ge–GeH₃, with OH or GeH₃ on the centre, in which what changes is the number of GeH₃ groups on the centre", "Ge(OH)–GeH₃, with SiH₃ or GeH₃ on the centre, in which what changes is the number of GeH₃ groups on the centre", "M(OH) with three M′H₃ groups, one of which leaves, in which what changes is the elements M and M′", "Ge(GeH₃)₂(OH)–GeH₃ with each etchant"], "structures_ang": {"the separate cluster": ["O 1.808 0.984 -0.810", "Ge 0.306 0.133 -0.140", "Ge 0.783 -2.222 -0.567", "Ge 0.159 0.662 2.246", "Ge -1.631 0.958 -1.389", "H 1.740 1.945 -0.694", "H 2.061 -2.662 0.175", "H -0.398 -3.080 -0.070", "H 0.976 -2.472 -2.077", "H 1.419 0.174 2.992", "H 0.029 2.186 2.452", "H -1.077 -0.023 2.864", "H -1.779 2.484 -1.209", "H -2.918 0.277 -0.878", "H -1.479 0.656 -2.895"], "the reactants' complex": ["O 0.386 -0.129 -0.371", "Ge -1.418 0.017 -0.756", "Ge -2.530 0.210 1.414", "Ge -2.062 -2.011 -1.961", "Ge -1.537 2.052 -2.094", "F 3.214 -1.038 2.491", "F 3.827 0.779 1.243", "O 1.367 2.035 1.102", "O 2.992 0.091 -1.306", "O 0.835 -1.934 1.625", "H 0.538 -0.818 0.326", "H -2.148 1.535 2.107", "H -2.100 -0.958 2.329", "H -4.063 0.164 1.249", "H -3.560 -1.959 -2.325", "H -1.243 -2.156 -3.261", "H -1.813 -3.256 -1.084", "H -2.994 2.300 -2.530", "H -0.658 1.923 -3.354", "H -1.051 3.262 -1.271", "H 3.523 -0.159 1.893", "H 0.946 1.323 0.570", "H 2.284 1.708 1.212", "H 2.033 0.013 -1.103", "H 3.380 0.343 -0.442", "H 1.689 -1.619 2.006", "H 0.163 -1.720 2.290"], "saddle 1": ["O 1.742 0.155 0.552", "Ge 0.480 1.091 1.478", "Ge 0.200 3.319 0.525", "Ge -1.195 -0.342 2.543", "Ge -1.820 0.554 -1.016", "F 1.545 1.470 2.955", "F 1.580 -1.592 -3.126", "O -0.175 -2.837 -1.391", "O 1.537 0.542 -2.042", "O 1.381 -2.516 0.834", "H 1.638 -0.825 0.693", "H 0.787 3.361 -0.895", "H -1.298 3.661 0.493", "H 0.938 4.347 1.413", "H -2.421 0.518 2.896", "H -1.615 -1.494 1.617", "H -0.582 -0.916 3.837", "H -3.149 0.844 -0.181", "H -2.203 -0.977 -1.326", "H -2.400 1.114 -2.399", "H 1.570 -0.658 -2.662", "H 0.425 -2.465 -2.072", "H -0.901 -2.186 -1.331", "H 0.598 0.822 -2.022", "H 1.717 0.389 -1.063", "H 0.773 -2.680 0.068", "H 0.848 -2.700 1.622"], "intermediate 1": ["O 1.836 0.225 0.633", "Ge 0.564 1.121 1.572", "Ge 0.265 3.327 0.550", "Ge -1.163 -0.408 2.401", "Ge -1.903 0.597 -1.474", "F 1.509 1.497 3.095", "F 1.583 -1.664 -3.009", "O -0.216 -2.774 -1.246", "O 1.397 0.482 -2.001", "O 1.488 -2.448 0.873", "H 1.753 -0.759 0.768", "H 0.983 3.371 -0.807", "H -1.233 3.616 0.381", "H 0.889 4.364 1.506", "H -2.330 0.421 2.965", "H -1.655 -1.329 1.277", "H -0.523 -1.242 3.528", "H -2.761 1.036 -0.202", "H -2.373 -0.940 -1.408", "H -3.014 1.019 -2.546", "H 1.518 -0.699 -2.566", "H 0.393 -2.455 -1.947", "H -0.941 -2.120 -1.244", "H 0.409 0.646 -1.922", "H 1.670 0.400 -1.044", "H 0.812 -2.600 0.164", "H 1.045 -2.682 1.702"], "saddle 2": ["O 0.535 0.351 -0.368", "Ge -0.064 -1.099 0.464", "Ge 1.619 -2.877 0.577", "Ge -2.403 -1.520 -0.123", "Ge 3.620 0.503 -0.544", "F -0.185 -0.533 2.228", "F -2.322 2.755 -1.621", "O -2.030 1.482 2.491", "O -0.856 2.503 0.237", "O -0.734 0.699 -2.798", "H 1.824 0.429 -0.439", "H 2.839 -2.390 1.378", "H 2.047 -3.252 -0.852", "H 1.005 -4.109 1.269", "H -3.046 -2.420 0.949", "H -3.158 -0.182 -0.197", "H -2.463 -2.229 -1.488", "H 4.410 0.520 0.817", "H 4.336 -0.693 -1.271", "H 4.285 1.727 -1.277", "H -0.240 0.536 -1.957", "H -0.280 1.703 0.012", "H -2.902 1.111 2.286", "H -1.350 2.223 1.050", "H -1.694 2.653 -0.775", "H -1.364 1.402 -2.553", "H -1.428 0.709 2.507"], "the products' complex": ["O -0.985 -0.650 0.057", "Ge -0.325 -0.348 -1.582", "Ge 0.389 -2.501 -2.494", "Ge 0.997 1.703 -1.816", "Ge 1.858 -1.801 1.545", "F -1.870 0.083 -2.489", "F -1.537 1.552 1.340", "O -2.972 2.195 -0.815", "O 0.991 2.105 1.854", "O -1.817 0.138 3.551", "H -1.180 0.192 0.551", "H 1.895 -2.668 -2.234", "H -0.396 -3.631 -1.806", "H 0.117 -2.509 -4.008", "H 0.233 2.900 -1.231", "H 2.349 1.526 -1.108", "H 1.229 1.916 -3.324", "H 3.157 -2.310 2.200", "H 1.201 -2.951 0.765", "H 2.196 -0.650 0.583", "H 0.042 1.914 1.643", "H -2.699 1.516 -1.457", "H -2.447 1.985 -0.004", "H 1.482 1.397 1.411", "H 0.902 -1.301 2.641", "H -1.733 0.683 2.728", "H -1.075 -0.483 3.500"], "intermediate 2": ["O 0.359 1.086 -2.185", "Ge 0.354 0.571 0.037", "Ge 0.726 -1.760 -0.588", "Ge 2.285 2.050 0.224", "Ge -1.878 1.523 0.288", "F 0.403 0.090 1.999", "F -1.527 0.043 -3.349", "O -1.547 -1.620 2.730", "O 2.809 -0.948 2.643", "O -2.782 -1.667 -1.879", "H 0.266 2.043 -2.311", "H 2.143 -2.172 -0.132", "H -0.290 -2.673 0.125", "H 0.621 -1.974 -2.108", "H 3.560 1.330 -0.264", "H 2.074 3.307 -0.646", "H 2.492 2.485 1.688", "H -2.226 2.437 -0.903", "H -2.946 0.415 0.393", "H -1.923 2.355 1.588", "H -0.445 0.654 -2.687", "H -0.833 -0.994 2.474", "H -1.596 -2.234 1.982", "H 1.926 -0.568 2.434", "H 3.023 -1.479 1.862", "H -2.293 -0.994 -2.436", "H -2.753 -1.305 -0.981"]}, "run_times": ["search by a learned potential (OrbMol-v2) plus a model of solvation (27 atoms): 814 s on 32 vCPUs (AMD EPYC).", "convergence of saddles, with the descents to their ends, by B3LYP-D4 in C-PCM water, in PySCF, 5 runs (27 atoms): 551 to 3,899 s each on 16 vCPUs (AMD EPYC).", "relaxation of the lowest candidates by B3LYP-D4 in C-PCM water, in PySCF, 5 runs (27 atoms): 139 to 924 s each on 16 vCPUs (AMD EPYC, Intel Xeon).", "vibrations by B3LYP-D4 in C-PCM water, in PySCF, 6 runs (27 atoms): 825 to 970 s each on 32 vCPUs (AMD EPYC, Intel Xeon).", "search by a learned potential (OrbMol-v2) plus a model of solvation, 3 runs (12 to 15 atoms): 31 to 333 s each on 16 vCPUs (AMD EPYC).", "relaxation of the lowest candidates by B3LYP-D4 in C-PCM water, in PySCF (15 atoms): 80 s on 8 vCPUs (AMD EPYC).", "vibrations by B3LYP-D4 in C-PCM water, in PySCF, 2 runs (12 to 15 atoms): 124 to 257 s each on 16 vCPUs (AMD EPYC).", "relaxation of the lowest candidates by B3LYP-D4 in C-PCM water, in PySCF, 4 runs (2 to 12 atoms): 12 to 145 s each on 4 vCPUs (AMD EPYC).", "vibrations by B3LYP-D4 in C-PCM water, in PySCF, 3 runs (2 to 12 atoms): 7 to 189 s each on 4 vCPUs (AMD EPYC).", "search by a learned potential (OrbMol-v2) plus a model of solvation, 2 runs (2 to 5 atoms): 11 to 15 s each on 4 vCPUs (AMD EPYC).", "def2-TZVPD single points in PySCF, in four functionals in SMD water, and in ωB97M-V also in C-PCM and a vacuum, 6 runs (27 atoms): 596 to 880 s each on 8 vCPUs (AMD EPYC, Intel Xeon).", "def2-TZVPD single points in PySCF, in four functionals in SMD water, and in ωB97M-V also in C-PCM and a vacuum, 5 runs (2 to 15 atoms): 11 to 275 s each on 4 vCPUs (AMD EPYC, Intel Xeon)."]}